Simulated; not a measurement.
{"formula": "Ba2Zn5Ge", "space_group": "Cmcm", "property": "orbital make-up of the electronic states", "method": {"name": "r²SCAN, with Löwdin's projections of the states", "program": "our DFT code", "known_error": "In our tests on 61 crystals, our DFT code and VASP agreed within 0.05 eV on a centre and 1 point on a share nine times in ten, but another choice of orbitals often changes a share by 10 to 60% of itself, and typically moves a centre by 0.1 eV, or by 0.3 for an early metal's d and 0.7 for a metal's p."}, "notes": ["Our DFT code projects the states on free atoms' orbitals, made orthogonal by Löwdin's method, and our own script averages over energy, so counts and shares are approximate.", "A shell's centre is the mean energy of the middle 80% of its filled states, over all its element's atoms, and its marks are the means around their 10% and 90% points. Its count includes its share of the bonds, so a formally empty shell has one too.", "In our tests against measurement (in arXiv:1505.05245 and arXiv:2007.11150), r²SCAN put the d states of Zn and Cd 1.6 to 3.2 eV too high.", "Energies are from the Fermi level, and states are counted down to −17 eV. A shell may have gaps between its marks, so its centre is a mean and needn't be a level. Weight in a distant band can pull a mark far out, and the centre too.", "Densities of states are of both spins, and are converged to about 5%, except beside narrow peaks and in dips. Those at the Fermi level are averaged over about 0.1 eV, so beside a steep edge they take in its tail.", "The empty d shell of Ba is projected on for the shares, and not for the counts.", "The d shell of Ba is wide enough to take in part of the neighbours' states, so its weight at the Fermi level can be too high.", "These states are calculated without spin–orbit coupling, which would split Ba 5p."], "caution": "Some of these results are doubtful; see the notes after them.", "values": {"filled_shells": {"Ba 5p": {"electrons_per_atom": 6.0, "centre_eV": -13.45, "lower_mark_eV": -13.7, "upper_mark_eV": -12.8}, "Zn 3d": {"electrons_per_atom": 10.0, "centre_eV": -7.33, "lower_mark_eV": -7.7, "upper_mark_eV": -7.0}, "Ge 4s": {"electrons_per_atom": 1.8, "centre_eV": -7.9, "lower_mark_eV": -8.8, "upper_mark_eV": -4.0}, "Ge 4p": {"electrons_per_atom": 4.1, "centre_eV": -1.65, "lower_mark_eV": -4.8, "upper_mark_eV": -0.5}}, "states_at_the_fermi_level_per_eV_per_atom": 0.57, "mean_states_per_eV_per_atom_in_ranges_from_the_fermi_level": {"−1.5 to 0 eV": 0.52, "−0.3 to 0 eV": 0.63, "0 to 0.3 eV": 0.55, "0 to 1.5 eV": 0.36}, "shares_at_the_fermi_level_percent": {"Ba 5d": 41, "Ge 4p": 11, "Zn 3d": 1, "the rest": 47}, "states_at_the_fermi_level_per_eV_per_atom_of_its_element": {"Ba 5d": 0.93, "Zn 3d": 0.006, "Ge 4s": 0.02, "Ge 4p": 0.5}}, "structure": {"cell": {"a": 4.879, "b": 16.863, "c": 9.159}, "sites": [["Ba", "4a", 0, 0, 0], ["Ba", "4c", 0, 0.2096, 0.25], ["Zn", "4c", 0, 0.4116, 0.25], ["Zn", "8f", 0, 0.186, 0.6091], ["Zn", "8f", 0, 0.3505, 0.5138], ["Ge", "4c", 0, 0.5641, 0.25]], "relaxed_in": "r²SCAN", "starting_structure": "a calculated one from the Alexandria database"}, "ground_state": {"method": "r²SCAN", "program": "our DFT code", "energy_above_hull_meV_per_atom": 106, "magnetic_order": "none"}, "notes_on_the_results": {"notes": ["Within 1.5 eV of the Fermi level the density of states, per eV and atom and averaged over about 0.1 eV, is highest (0.71) at −0.85 eV. It stays above half of that from −1.48 to −0.58 eV. Within 1.5 eV of the Fermi level it is lowest (0.23) at +1.30 eV.", "The rest of the states lies in shells that aren't named, such as most elements' outer s, or in no orbital, as between the atoms. At the Fermi level it is so large that the named shells are a poor description. Most metals' empty p shells aren't projected on, so their neighbours' counts and shares take in part of that weight."]}, "run_times": {"this_property": ["Our DFT code, r²SCAN single point with density of states, 2 runs (16 atoms, 256 k-points, 1,372-point k-mesh for the density of states): 59 s to 3.4 min each on 16 vCPUs.", "Of these, the runs added for the analysis of the shells (methods run: r²SCAN) used 55 vCPU-minutes.", "Of these, the runs added for the analysis of the Fermi level (methods run: r²SCAN) used 16 vCPU-minutes.", "A calculation may also rest on runs that weren't added for it."]}}